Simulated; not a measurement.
{"material": "amorphous Al₆₀Sc₂₁Si₁₄Hf₅ oxynitride with 31% N", "family": "amorphous high-κ oxides", "design": {"base": "Al", "second": "Hf", "second_percent": 5, "third": "Sc", "third_percent": 21, "fourth": "Si", "fourth_percent": 14, "nitrogen": 31}, "nominal_atomic_percent": {"Al": 25.2, "Hf": 2.1, "N": 17.98, "O": 40.02, "Sc": 8.82, "Si": 5.88}, "method": "One cell of this glass, which learned potentials quenched from the melt and DFT then relaxed. One cell's values scatter about the glass's. Springs kept the hot anions from pairing. So fast a quench leaves more disorder than a real glass has, and the composition may really crystallise or unmix. VASP then calculated the cells in r²SCAN+rVV10 at one k-point, without spin. A cell counts as relaxed if no force is over 0.15 eV/Å. A learned potential proposes how the ions follow a strain or a field, and directions in which it slides are pinned. That can leave one cell's modulus a fifth too high. The moduli are Voigt's averages, an upper bound. Neighbours are counted within 1.32 times the cation's usual distance to its three nearest anions, and their means are over the cations. The mean bond length averages each kind of bond's median. The formation energy is from the elements' crystals and molecules, whose runs had their own cutoff and k-meshes, with no correction. The electrons' responses are plain r²SCAN's. The spectrum is of independent electrons on a finer mesh, with the empty bands raised by HSE06's shift. Tauc's line is fitted where α is 30,000 to 200,000 per cm, and no gap is given where it ends well below the cells' lowest transitions. The index is at 633 nm, from ε∞ in a finite field, with that spectrum's dispersion.", "check_against_measurements": {"summary": "Against measurements on dense films and bulk glasses of oxides and oxynitrides, this method's mean error, and its root-mean-square error in a change, were: density 1% low and 5% (45 cases); Young's modulus 18% low and 21% (29 cases); index 1% high and 3% (34 cases); dielectric constant κ 3% low and 37% (76 cases); Tauc gap 13% low and 23% (31 cases, and 1 with no value). Over amorphous materials of all sorts, they were 1% high and 2% for 50 bond lengths, and 1% high and 13% for 53 coordination numbers. No formation energy or thermal conductivity was compared.", "properties": {"density": {"bar": "met", "least_change_taken_as_resolved": "12%"}, "Young's modulus": {"bar": "missed, with an error in a change of 21% (23% among films), against a bar of 11% and 64% for predicting no change", "least_change_taken_as_resolved": "26%"}, "refractive index": {"bar": "missed, with an error in a change of 4.1% among films, against a bar of 3.5% and 19% for predicting no change", "least_change_taken_as_resolved": "7%"}, "dielectric constant κ": {"bar": "missed, with an error in a change of 37% (45% among films), against a bar of 15% and 90% for predicting no change", "least_change_taken_as_resolved": "57%"}, "Tauc gap": {"bar": "missed, with an error in a change of 23%, against a bar of 9% and 39% for predicting no change", "least_change_taken_as_resolved": "26%"}, "mean bond length": {"bar": "missed, with an error in a change of 2.7% among films, against a bar of 2% and 22% for predicting no change", "least_change_taken_as_resolved": "4%"}, "mean coordination number": {"bar": "missed, with an error in a change of 13% (15% among films), against a bar of 10% and 69% for predicting no change", "least_change_taken_as_resolved": "17%"}}}, "atoms_in_the_cell": {"Al": 25, "Hf": 2, "N": 18, "O": 40, "Sc": 9, "Si": 6}, "density_g_per_cm3": 3.6, "youngs_modulus_gpa": 160.259, "mean_coordination": 4.571, "mean_bond_length_angstrom": 1.906, "formation_energy_ev_per_atom": -2.682, "static_dielectric_constant": 11.511, "refractive_index": 1.937, "tauc_gap_ev": 4.44, "bulk_modulus_gpa": 130.881, "shear_modulus_gpa": 61.832, "electronic_dielectric_constant": 3.64, "hse06_gap_between_levels_at_gamma_ev": 4.19, "failures": [], "structure_from_the_learned_potential": {"cubic_cell_side_angstrom": 10.495, "positions_angstrom": {"Al": [[7.585, 3.221, 2.453], [5.627, 2.636, 0.007], [1.975, 9.186, 0.197], [3.213, 5.932, 6.614], [8.472, 8.49, 8.152], [7.473, 0.073, 3.2], [7.989, 0.526, 6.195], [1.176, 7.542, 8.28], [6.487, 5.492, 1.027], [10.113, 5.328, 3.107], [4.797, 10.329, 1.292], [2.794, 1.997, 10.228], [9.199, 9.209, 0.887], [0.675, 8.154, 2.986], [2.684, 5.847, 3.74], [8.213, 7.77, 3.347], [0.853, 4.188, 5.669], [4.002, 7.354, 1.659], [8.335, 3.799, 10.055], [9.793, 2.666, 8.018], [0.355, 10.331, 7.399], [1.48, 4.579, 8.814], [6.337, 8.253, 10.132], [10.231, 2.221, 3.358], [0.146, 1.433, 0.092]], "Hf": [[7.587, 0.45, 9.81], [8.865, 5.312, 6.694]], "N": [[1.274, 9.695, 4.002], [1.772, 0.528, 0.136], [5.578, 7.006, 0.734], [9.697, 10.353, 6.057], [0.396, 8.5, 1.171], [2.066, 0.085, 6.656], [7.832, 7.003, 7.275], [2.081, 3.698, 10.372], [2.551, 4.892, 5.315], [0.376, 4.038, 7.403], [4.188, 6.812, 3.434], [6.276, 1.904, 8.934], [3.351, 9.148, 1.478], [8.285, 8.331, 10.007], [6.255, 1.434, 6.258], [6.09, 10.019, 0.105], [7.398, 10.118, 7.876], [7.007, 4.909, 5.925]], "O": [[2.244, 7.409, 6.849], [4.893, 6.693, 6.291], [5.78, 5.133, 8.192], [2.999, 5.351, 8.256], [9.036, 6.551, 2.425], [10.414, 1.052, 8.58], [0.514, 6.167, 9.195], [5.347, 4.346, 0.193], [9.795, 2.901, 9.941], [9.223, 0.429, 0.538], [8.316, 4.111, 8.322], [5.203, 7.802, 8.722], [8.021, 9.157, 2.243], [7.053, 1.794, 3.245], [3.901, 9.32, 5.35], [3.164, 0.916, 3.919], [4.935, 3.393, 4.08], [9.234, 3.617, 2.936], [4.438, 0.115, 7.8], [9.388, 0.609, 3.551], [2.992, 2.125, 8.514], [7.213, 9.951, 4.825], [6.738, 4.736, 2.581], [4.321, 1.628, 0.745], [2.391, 8.476, 9.147], [0.644, 1.836, 1.938], [2.566, 4.362, 2.644], [5.565, 10.237, 2.925], [1.121, 6.552, 3.426], [7.351, 2.722, 0.692], [6.812, 7.186, 4.132], [3.708, 2.126, 6.035], [0.866, 2.76, 4.594], [2.907, 6.159, 0.775], [9.689, 8.43, 4.063], [0.42, 5.171, 1.417], [10.329, 8.671, 8.023], [8.59, 2.231, 6.761], [10.003, 5.191, 4.968], [8.095, 5.353, 0.254]], "Sc": [[1.997, 0.368, 2.262], [5.749, 5.344, 4.205], [5.325, 8.509, 4.173], [4.481, 5.87, 9.597], [5.359, 1.461, 4.473], [2.996, 3.074, 4.34], [6.74, 3.233, 7.218], [9.775, 6.558, 0.357], [3.797, 8.636, 7.551]], "Si": [[5.99, 0.676, 7.722], [3.214, 1.214, 7.251], [2.014, 4.782, 1.145], [10.112, 9.959, 4.55], [6.331, 6.146, 7.028], [2.569, 10.226, 5.023]]}}, "structure_relaxed_by_dft": {"cubic_cell_side_angstrom": 10.482, "positions_angstrom": {"Al": [[7.578, 3.207, 2.451], [5.609, 2.639, 0.016], [1.969, 9.172, 0.181], [3.214, 5.935, 6.593], [8.467, 8.49, 8.153], [7.456, 0.063, 3.191], [7.981, 0.536, 6.184], [1.179, 7.528, 8.256], [6.476, 5.493, 1.04], [10.097, 5.304, 3.088], [4.784, 10.325, 1.292], [2.789, 1.999, 10.214], [9.188, 9.207, 0.902], [0.66, 8.128, 2.989], [2.673, 5.829, 3.732], [8.198, 7.743, 3.338], [0.86, 4.164, 5.66], [3.983, 7.352, 1.655], [8.307, 3.797, 10.035], [9.763, 2.67, 8.005], [0.351, 10.319, 7.402], [1.48, 4.577, 8.796], [6.342, 8.258, 10.146], [10.227, 2.207, 3.347], [0.147, 1.444, 0.09]], "Hf": [[7.592, 0.494, 9.818], [8.87, 5.299, 6.686]], "N": [[1.272, 9.657, 4.016], [1.767, 0.524, 0.108], [5.573, 7.012, 0.759], [9.682, 10.338, 6.059], [0.407, 8.514, 1.183], [2.059, 0.088, 6.655], [7.835, 6.994, 7.281], [2.09, 3.7, 10.348], [2.557, 4.871, 5.304], [0.377, 4.031, 7.39], [4.171, 6.805, 3.431], [6.26, 1.918, 8.926], [3.339, 9.144, 1.47], [8.289, 8.314, 10.013], [6.248, 1.435, 6.261], [6.107, 10.027, 0.132], [7.401, 10.116, 7.885], [7.0, 4.919, 5.915]], "O": [[2.23, 7.402, 6.815], [4.894, 6.706, 6.286], [5.761, 5.132, 8.174], [2.993, 5.365, 8.237], [9.03, 6.539, 2.408], [10.371, 1.054, 8.574], [0.504, 6.159, 9.17], [5.34, 4.348, 0.199], [9.77, 2.905, 9.93], [9.219, 0.443, 0.565], [8.303, 4.1, 8.304], [5.216, 7.805, 8.723], [8.008, 9.134, 2.249], [7.042, 1.781, 3.233], [3.912, 9.333, 5.353], [3.144, 0.902, 3.896], [4.937, 3.377, 4.074], [9.231, 3.604, 2.92], [4.442, 0.107, 7.797], [9.386, 0.598, 3.541], [2.999, 2.125, 8.5], [7.194, 9.96, 4.825], [6.733, 4.72, 2.582], [4.305, 1.632, 0.757], [2.401, 8.449, 9.127], [0.665, 1.836, 1.926], [2.564, 4.353, 2.631], [5.543, 10.208, 2.927], [1.109, 6.526, 3.418], [7.341, 2.706, 0.69], [6.796, 7.169, 4.121], [3.715, 2.088, 6.006], [0.872, 2.744, 4.583], [2.897, 6.163, 0.766], [9.664, 8.403, 4.068], [0.415, 5.164, 1.4], [10.325, 8.669, 8.036], [8.58, 2.248, 6.725], [9.996, 5.167, 4.954], [8.068, 5.351, 0.244]], "Sc": [[1.973, 0.338, 2.248], [5.73, 5.325, 4.202], [5.305, 8.477, 4.163], [4.473, 5.869, 9.584], [5.35, 1.419, 4.475], [3.003, 3.055, 4.308], [6.719, 3.239, 7.186], [9.741, 6.557, 0.342], [3.805, 8.618, 7.544]], "Si": [[5.996, 0.675, 7.725], [3.217, 1.205, 7.242], [2.01, 4.78, 1.133], [10.092, 9.934, 4.556], [6.336, 6.156, 7.025], [2.561, 10.213, 5.022]]}}, "run_times": ["melt and quench on the learned potential PET-MAD-S 1.6 (with VASP's single points, to correct its pressure), 6 runs (100 atoms): 3,905 to 5,639 s each on 4 vCPUs (AMD EPYC, Intel Xeon).", "r²SCAN+rVV10 relaxation in VASP, 6 runs (100 atoms): 325 to 526 s each on 16 vCPUs (AMD EPYC, Intel Xeon).", "r²SCAN response to a field in VASP, 4 runs (100 atoms): 715 to 1,695 s each on 16 vCPUs (AMD EPYC, Intel Xeon).", "r²SCAN+rVV10 force constants in VASP, 4 runs (100 atoms): 585 to 896 s each on 16 vCPUs (AMD EPYC, Intel Xeon).", "r²SCAN+rVV10 elastic constants in VASP, 6 runs (100 atoms): 843 to 1,989 s each on 16 vCPUs (AMD EPYC, Intel Xeon).", "HSE06 levels in VASP, 4 runs (100 atoms): 81 to 228 s each on 16 vCPUs (AMD EPYC, Intel Xeon).", "r²SCAN optical spectrum in VASP, 4 runs (100 atoms): 419 to 637 s each on 16 vCPUs (AMD EPYC, Intel Xeon)."]}